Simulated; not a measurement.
{"formula": "RbNa5Be8O11", "space_group": "P-1", "property": "band gap under pressure", "method": {"name": "r²SCAN, from cells of slightly less and more volume with the shape and atoms relaxed, at 0 K", "program": "dft", "known_error": "In our tests of r²SCAN on nine mostly stiff crystals without moments, the gap's dE/d ln V was on average 1.0 eV from the measured one and its dE/dP 7 meV per GPa, though a soft crystal's error per GPa can be many times that."}, "notes": ["The remaining notes are on the crystal's structure and ground state.", "The gap in r²SCAN is typically 20 to 30% too narrow, by our tests."], "values": {"gap_slope_with_pressure_meV_per_GPa": 79.4, "gap_slope_with_log_volume_eV": -5.26, "least_direct_gap_slope_with_log_volume_eV": null, "hydrostatic_bulk_modulus_GPa": 66.2}, "structure": {"cell": {"a": 6.422, "b": 9.436, "c": 10.577, "alpha": 64.39, "beta": 89.39, "gamma": 70.19}, "sites": [["Rb", "2i", 0.2474, 0.265, 0.438], ["Na", "2i", 0.0899, 0.8636, 0.644], ["Na", "2i", 0.1283, 0.3601, 0.1278], ["Na", "2i", 0.2467, 0.0551, 0.0178], ["Na", "2i", 0.2512, 0.5552, 0.5273], ["Na", "2i", 0.262, 0.7663, 0.9619], ["Be", "2i", 0.0393, 0.1569, 0.7159], ["Be", "2i", 0.095, 0.6556, 0.2014], ["Be", "2i", 0.2155, 0.3914, 0.8532], ["Be", "2i", 0.2759, 0.8876, 0.3496], ["Be", "2i", 0.3331, 0.2182, 0.7409], ["Be", "2i", 0.3865, 0.7146, 0.2276], ["Be", "2i", 0.4455, 0.5882, 0.7746], ["Be", "2i", 0.4942, 0.9073, 0.7544], ["O", "2i", 0.0168, 0.3524, 0.9276], ["O", "2i", 0.0689, 0.8556, 0.4135], ["O", "2i", 0.0705, 0.3473, 0.678], ["O", "2i", 0.1249, 0.8419, 0.1644], ["O", "2i", 0.2132, 0.5732, 0.7811], ["O", "2i", 0.2875, 0.065, 0.2884], ["O", "2i", 0.304, 0.0403, 0.78], ["O", "2i", 0.3621, 0.5392, 0.2558], ["O", "2i", 0.4341, 0.2353, 0.8762], ["O", "2i", 0.4687, 0.7415, 0.7812], ["O", "2i", 0.4842, 0.7315, 0.3614]], "relaxed_in": "r²SCAN", "starting_structure": "a measured one from the Crystallography Open Database"}, "ground_state": {"method": "r²SCAN", "program": "dft", "energy_above_hull_meV_per_atom": 0, "band_gap_eV": 4.5, "magnetic_order": "none"}, "notes_on_the_results": {"notes": ["With 2% less and more volume (steps of 0.02 in ln V), and the shape and atoms relaxed, the pressure changes by +1.39 and −1.25 GPa, which is a bulk modulus of 66.2 GPa. Each 1% of volume changes a by 0.21%, b by 0.18% and c by 0.58%, and the angles too.", "The r²SCAN gap changes by +105 meV when squeezed and by −106 meV when stretched, so dE/d ln V is −5.26 eV and dE/dP is 79.4 meV per GPa.", "The least direct gap is given no slope, since the cell folds the bands of a smaller one."]}, "run_times": {"this_property": ["r²SCAN relaxation in a fixed cell, 9 runs (50 atoms, 72 k-points): from 38 s to 2.3 min (both of those: 5 steps) on 16 vCPUs, summing to 12 min.", "r²SCAN single point with band energies, 3 runs (50 atoms, 24 k-points, bands at 81 k-points): 16 to 57 s each on 16 vCPUs, summing to 90 s.", "Together these used 3.7 vCPU-hours."]}}